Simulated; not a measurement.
{"formula": "MgF2", "space_group": "P4_2/mnm", "property": "point defect", "of": {"defect": "Y on Mg's site"}, "method": {"name": "HSE06 supercell at one k-point, with the atoms relaxed from where r²SCAN left them after a search in PBEsol, and corrected for its size, with r²SCAN's changes of energy in a larger supercell of 192 atoms", "program": "VASP 6.6.1, with our DFT code for the band gap and the permittivities, and pydefect 0.10.1 for the correction", "known_error": "Twenty donors' levels were 0.13 eV from measured ones on average, but the eight deeper than 0.1 eV were 0.3 off and the worst 1.2; those tests had no larger supercell and no relaxation in the hybrid."}, "notes": ["Charges from +1 to −1 were calculated, in a supercell of 78 atoms whose images lie 9.7 Å apart. There, at one mean-value k-point, away from Γ, VASP relaxed eight defect structures with PBEsol, and then, with r²SCAN, the best at each charge that the defect held. A relaxation stops, often at its first step in the second functional, once it is predicted to gain under 4 meV more in the first or 8 meV in the second, and that gain is counted. One that runs out of steps may have up to 50 meV left. The size correction (after Kumagai and Oba) uses a static permittivity of 4.6 to 5.4 by axis.", "Only the nearest neighbours are listed, so longer bonds may be left out.", "The remaining notes are on the crystal's structure and ground state.", "The gap of a halide in r²SCAN is typically 25 to 35% too narrow, by our tests."], "caution": "Some of these results are doubtful; see the notes after them.", "structure": {"cell": {"a": 4.622, "c": 3.046}, "sites": [["Mg", "2a", 0, 0, 0], ["F", "4f", 0.3029, 0.3029, 0]], "relaxed_in": "r²SCAN", "starting_structure": "a measured one from the Crystallography Open Database"}, "values": {"host_band_gap_eV": 9.47, "stable_charges": [1, 0], "further_charges_may_be_stable": true, "transition_levels": [{"charges": "+1/0", "above_valence_band_eV": 8.76, "below_conduction_band_eV": 0.71}], "capture_of_a_carrier": {"charge_before": 0, "captures": "hole", "zero_phonon_line_eV": 8.76, "relaxation_energy_eV": 1.47, "mean_phonon_energy_meV": 57, "huang_rhys_factor": 25.6, "classical_barrier_to_nonradiative_capture_eV": 9.07, "emission_peak_if_radiative_eV": 7.3, "emission_width_at_300_K_eV": 0.76}}, "ground_state": {"method": "r²SCAN", "program": "our DFT code", "energy_above_hull_meV_per_atom": 0, "magnetic_order": "none"}, "notes_on_the_results": {"notes": ["VASP then relaxed the perfect cell and four of the defect's structures in HSE06, on the same lattice. The perfect cell's atoms hardly moved. The valence-band top is the perfect cell's highest level, moved by r²SCAN's step from its k-point to the true top, and the gap of 9.5 eV is HSE06's by our DFT code.", "With r²SCAN, VASP also relaxed the states that are stable or nearly so in a larger supercell, of 192 atoms whose images lie 13.1 Å apart, and corrected them likewise. That changed their energies by +0.04 eV at +1 and −0.03 eV at 0. HSE06 wasn't run in that cell, and its energies at those charges are given the same changes.", "As the Fermi level rises through the gap, the defect's charge goes from +1 to 0. (+1/0) lies 8.76 eV above the valence-band top and 0.71 eV below the conduction-band bottom. No negative state was found to be stable in the gap (but no starting structure put a second electron into the first one's distortion).", "Counting from the valence-band top, the study from r²SCAN's energies, in the same gap, has (+1/0) at 7.22 eV. That study's energy at a charge of 0 isn't plain r²SCAN's, whose self-interaction tends to spread a carrier. The trapped electron's energy is taken from its orbital, as calculated in the same structure without that carrier. Not all of that study's levels are settled.", "At a charge of +1, it has 6 F at 2.12 to 2.16 Å, where Mg had 6 F at 1.99 Å. At a charge of 0, with one unpaired electron and 87% of the atoms' spin on one Y, it has 6 F at 2.16 to 2.26 Å, where Mg had 6 F at 1.99 Å.", "At a charge of −1 it can rearrange, but the best such structure that was found misses being stable by 0.13 eV where it comes nearest: it has 6 F at 2.15 to 2.32 Å, where Mg had 6 F at 1.99 Å, and lies 0.4 Å off the site, and one F atom has moved 0.9 Å away from the defect's site.", "The defect's own relaxation in HSE06 gained 0.03 eV at +1, 0.04 eV at 0 and 0.53 eV at −1. With self-interaction taken out, the study in r²SCAN traps an electron 2.26 eV from the conduction-band bottom, at a charge of 0. Methods can differ by half an eV or more on such a carrier, even on one structure.", "At a charge of 0 the defect can capture a hole from the valence-band top, which frees 8.76 eV. The atoms then move, by 1.8 amu^½ Å in mass-weighted distance, and give 1.47 eV to phonons, so the emission peaks at 7.30 eV. Of that relaxation, 0.68 eV is the correction for the cell's size, mostly for the ions' polarisation beyond it. The motion and its forces are only those within the cell. By the forces that set off that motion, the phonons' mean energy is 57 meV, and so the Huang–Rhys factor is 26. That makes the band 0.68 eV wide at half its height in the cold, and 0.76 eV at 300 K. The two states' parabolas cross 9.1 eV up, which is the classical barrier to capture without light. Any error in HSE06's gap passes into these energies. Stiff modes rule the phonons' mean energy, so the Huang–Rhys factor is a lower bound. In our one test, HSE06 put the emission of C in GaN 0.6 eV too low.", "HSE06 often makes so wide a gap too narrow, by a few tenths of an eV or, in the widest, by over 2 eV, so levels may lie further from one edge or both than is given, and one just inside the true gap may be missed."]}, "run_times": {"this_property": ["Our DFT code, r²SCAN single point (6 atoms, 128 k-points): 5 s on 4 vCPUs (Intel Xeon).", "Our DFT code, HSE06 single point with band energies (6 atoms, 108 k-points, bands at 3 k-points): 8 s on 16 vCPUs (Intel Xeon).", "Our DFT code, r²SCAN single point with band energies (6 atoms, 490 k-points, bands at 4 k-points): 4 s on 4 vCPUs (AMD EPYC 9R45).", "Our DFT code, r²SCAN DFPT Γ-point phonons, permittivity and Born charges with their ground state (6 atoms, 128 k-points, 128-point k-mesh for the density and further k-points of its own for the field's response): 30 s on 4 vCPUs (Intel Xeon).", "pydefect, finite-size charge corrections, 20 runs: 2 to 5 s each on 4 vCPUs, summing to 59 s.", "Its runs, timed or not, include those on the perfect crystal, and the semilocal search for the defect's structures."]}}